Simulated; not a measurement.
{"formula": "TiNbAlC", "space_group": "P6_3mc", "property": "electric field gradients and quadrupole couplings", "method": {"name": "r²SCAN", "program": "dft", "known_error": "In our tests on 74 crystals, 83 quadrupole couplings of various elements lay typically 10% from the measured ones, and within 25% four times in five, though small ones can be far off."}, "notes": ["The gradients are for atoms at rest. Vzz is the tensor's principal value of largest size. A coupling is the size of eQVzz/h, for the isotope's tabulated quadrupole moment Q (Stone, IAEA, INDC(NDS)-0833, 2021)."], "caution": "Some of these results are doubtful; see the notes after them.", "values": {"sites": {"Ti": {"Vzz_1e21_V_per_m2": 2.16, "asymmetry": 0.0, "isotope": "49Ti", "quadrupole_coupling_size_MHz": 12.9, "highest_NQR_line_MHz": 2.77}, "Nb": {"Vzz_1e21_V_per_m2": 3.68, "asymmetry": 0.0, "isotope": "93Nb", "quadrupole_coupling_size_MHz": 28.5, "highest_NQR_line_MHz": 4.75}, "Al": {"Vzz_1e21_V_per_m2": -4.27, "asymmetry": 0.0, "Vzz_axis": "along c", "isotope": "27Al", "quadrupole_coupling_size_MHz": 15.1, "highest_NQR_line_MHz": 4.54}, "C": {"Vzz_1e21_V_per_m2": 0.17, "asymmetry": 0.0}}}, "structure": {"cell": {"a": 3.069, "c": 13.891}, "sites": [["Ti", "2b", "1/3", "2/3", 0], ["Nb", "2b", "1/3", "2/3", 0.3259], ["Al", "2b", "1/3", "2/3", 0.6628], ["C", "2a", 0, 0, 0.4185]], "relaxed_in": "r²SCAN", "starting_structure": "a calculated one from the Open Quantum Materials Database"}, "ground_state": {"method": "r²SCAN", "program": "dft", "energy_above_hull_meV_per_atom": 0, "magnetic_order": "none"}, "notes_on_the_results": {"notes": ["By Löwdin's projections, Al's p orbital along the axis of Vzz holds 1.00 electrons, and the two across it 0.67 each on average. These counts move charge from anions to cations, so they compare only between sites with like neighbours, and to about 0.03 electron. In our tests such counts followed large changes of a gradient, but not always those of about 10%.", "At Ti, Nb and C, a coarser mesh of k-points may change the gradient by up to a quarter, or by 0.04 × 10²¹ V/m² where it is small."]}, "run_times": {"this_property": ["r²SCAN single point with electric field gradients (8 atoms, 4,374 k-points): 12 s on 16 vCPUs (AMD EPYC).", "r²SCAN single point with electric field gradients (8 atoms, 2,205 k-points): 20 s on 4 vCPUs (AMD EPYC).", "r²SCAN single point (8 atoms, 1,024 k-points): 18 s on 4 vCPUs (AMD EPYC).", "Together these used 5.7 vCPU-minutes."]}}